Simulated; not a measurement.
{"formula": "SrCoZn", "space_group": "Imma", "property": "Bader charges", "method": {"name": "r²SCAN, with Bader's analysis of the density", "program": "our DFT code", "known_error": "In our tests on over 100 crystals, our DFT code's and VASP's mean charges of an element differed by 0.01 e in the median, and by about 0.3 e at most, in perchlorates, where our DFT code's match a calculation with all the electrons."}, "notes": ["A Bader charge is not an oxidation state: in a salt it's usually smaller, and in an alloy it also counts how the atoms share the space.", "Our own script averages the atoms' charges, and gives any maximum of the density on a bond between two like atoms of a non-metal or metalloid to those atoms.", "Electrons between the atoms, as in an electride, count as an atom's unless the density has a maximum there.", "The remaining notes are on the crystal's structure and ground state.", "r²SCAN puts the magnetic metals Cr, Fe and Co too low in energy beside many of their compounds, so one that has been made can seem unstable, most of all where that element is among its competing phases.", "r²SCAN can give a metal moments that are too large, or that the real one lacks, and can choose the wrong order."], "structure": {"cell": {"a": 5.283, "b": 5.59, "c": 8.099}, "sites": [["Sr", "4e", 0, 0.25, 0.6232], ["Co", "4c", 0.25, 0.25, 0.25], ["Zn", "4a", 0, 0, 0]], "relaxed_in": "r²SCAN", "starting_structure": "a guess, made by putting other elements into a known structure and scaling its cell"}, "values": {"mean_charges_e": {"Sr": 1.2, "Co": -0.64, "Zn": -0.56}, "mean_basin_volumes_Å3": {"Sr": 18.4, "Co": 20.6, "Zn": 20.7}}, "ground_state": {"method": "r²SCAN", "program": "our DFT code", "energy_above_hull_meV_per_atom": 298, "magnetic_order": "ferromagnetic"}, "run_times": {"this_property": ["Our DFT code, r²SCAN single point with Bader charges (6 atoms, 1,024 k-points, spin-polarised): 45 s on 16 vCPUs (AMD EPYC)."]}}